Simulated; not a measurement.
{"formula": "Cs3KV2Br9", "space_group": "C2/m", "property": "band gap", "method": {"name": "HSE06, without phonons or spin–orbit coupling", "program": "dft", "known_error": "In our tests on 44 magnetic insulators of 3d metals, HSE06 missed the measured gap, mostly an edge of absorption, by 0.7 eV on average, and was usually too wide."}, "notes": ["Whether the gap is direct is judged in the zone of the magnetic cell, which is twice as large as the crystal's primitive cell and folds its bands.", "HSE06 can hold up moments and open a false gap in a compound that is really a metal, as many with one d electron or a mixed valence are.", "The remaining notes are on the crystal's structure and ground state.", "r²SCAN+U+rVV10 can choose the wrong magnetic order, or give one to a crystal that really has none.", "With a U, an order of the d orbitals can distort a crystal far more than it really does."], "caution": "Some of these results are doubtful; see the notes after them.", "values": {"band_gap_eV": 0.82, "gap_type": "direct", "least_direct_gap_eV": 0.82, "sizes_of_the_largest_moments_within_atomic_spheres_μB": {"V": 2.5}}, "structure": {"cell": {"a": 13.258, "b": 7.741, "c": 9.681, "beta": 90.42}, "sites": [["Cs", "2a", 0, 0, 0], ["Cs", "4i", 0.3325, 0, 0.3352], ["K", "2c", 0, 0, 0.5], ["V", "4i", 0.3353, 0, 0.8449], ["Br", "2b", 0, 0.5, 0], ["Br", "4e", 0.25, 0.25, 0], ["Br", "4i", 0.1787, 0, 0.696], ["Br", "8j", 0.0881, 0.2667, 0.3057]], "relaxed_in": "r²SCAN+U+rVV10 (U = 1 eV on V)", "starting_structure": "a calculated one from the Alexandria database"}, "ground_state": {"method": "r²SCAN+U+rVV10", "program": "dft", "energy_above_hull_meV_per_atom": 58, "band_gap_eV": 0.13, "magnetic_order": "antiferromagnetic"}, "notes_on_the_results": {"notes": ["HSE06's state is the lower of two that were found with the d or f orbitals filled differently, by 5 meV per atom.", "The remaining notes are on the crystal's structure and ground state.", "The crystal's relaxation began in space group P-3m1 with 15 atoms in the primitive cell, and didn't keep that symmetry."]}, "run_times": {"this_property": ["HSE06 single point with band energies, 3 runs (30 atoms, 9 k-points, spin-polarised): from 2.8 min (bands at 5 k-points) to 6.0 min (bands at 7 k-points) on 32 vCPUs (Intel Xeon), summing to 14 min.", "PBEsol+U single point, 2 runs (30 atoms, 4 k-points, spin-polarised): 31 to 36 s each on 4 vCPUs (Intel Xeon).", "PBEsol+U search for the lowest filling of the orbitals (30 atoms, 4 k-points, spin-polarised, light settings): 21 min on 4 vCPUs (Intel Xeon).", "Together these used 9.1 vCPU-hours."]}}